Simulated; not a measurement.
{"material": "GaN with Sc on 25% of the cation sites, with the dopants in quasi-random arrangement 2, stress-free", "series": ["GaN with 12 Sc on cation sites, in a cell of 48 formula units, stress-free: the dopants' arrangement changes", "GaN with n Sc on cation sites, in a cell of 48 formula units, with the dopants in quasi-random arrangement 2, stress-free: the number n changes"], "method": "Plane-wave PAW DFT in our DFT code, with static nuclei, in a neutral periodic cell of 48 formula units, Ga36Sc12N48. Structures were searched with the learned potential PET-MAD, which also proposed the steps, and relaxed on r²SCAN+rVV10's forces at the k-point (¼, ¼, ¼). Values in r²SCAN, PBEsol and LDA are each relaxed again in that functional, on its own lattice, and HSE06's are single points on the r²SCAN+rVV10 structures. Energies, gaps and charges are taken on four k-points that include Γ, after a search for lower electronic states, which also tries spin in the main method, and in the others if the gap is narrow. A gap is between the last filled and the first empty level there, a defect's included. The smooth cutoff is centred at 570 eV, or 510 eV in HSE06. The cell's size and c/a are free, and it keeps its hexagonal or cubic shape. The cations are in one fixed quasi-random arrangement. Coordinations are Hoppe's effective ones, with their weighted bond lengths. The layered structure is the wurtzite's own cell, relaxed with each column's mean buckling held at zero, so it needn't be a minimum. Rock salt and zinc blende have a quasi-random arrangement of their own. Two cells' levels are lined up by the mean electrostatic potential at their N atoms. There is no vibrational, surface or interface energy.", "known_errors": ["The checks against measurements give mean differences, for r²SCAN+rVV10 unless another method is named. Our marks were set beforehand. A value's is in brackets, and changes between compositions or stresses have to be within 50% of their size, with 80% going the right way.", "The lattice constant a, against AlScN and GaScN films: 0.8% off on 13 values (mark 1%); the changes are 31% off; 9 of 9 go the right way. This met our marks.", "The ratio c/a, against AlScN, AlBN, GaScN and ZnMgO films: 0.9% off on 20 values (mark 1.5%); the changes are 33% off; 12 of 12 go the right way. This met our marks.", "The HSE06 gap, against AlScN, AlBN, AlYN and ZnMgO films: 12% off on 13 values (mark 10%); the changes are 39% off; 7 of 8 go the right way. This missed our marks.", "The dopant's share past which rock salt is lower than wurtzite, against where it first appears in films: 33% off on 4 values (mark 25%). This missed our marks. It's 49% against 35 to 40% in AlScN, 37% against 58% in ZnMgO, and 19% against 30% in AlCrN.", "Other dopants weren't checked, nor the effects of vacancies or strain.", "VASP's r²SCAN+rVV10 differs by 1% on 7 energies (of 339 meV per formula unit on average).", "In undoped crystals, on 33 energies (of 350 meV per formula unit on average), the differences from the RPA are 3% for r²SCAN+rVV10, 5% for r²SCAN, 9% for PBEsol, 6% for LDA and 4% for HSE06.", "A doped cell's stress-free phases are searched twice, the second time harder. So a lower form may remain.", "Another quasi-random arrangement of the dopants changed 36 energies between phases by 5% on average, and 27 meV per formula unit at most."], "energy_over_the_wurtzite_phase_meV_per_formula_unit": {"layered hexagonal (held flat)": {"r²SCAN+rVV10": 265.8, "r²SCAN": 276.5, "PBEsol": 246.1, "LDA": 249.9, "HSE06": 274.0, "methods_agree_on_the_sign": "yes"}, "rock salt": {"r²SCAN+rVV10": 479.1, "r²SCAN": 535.4, "PBEsol": 453.4, "LDA": 450.8, "HSE06": 542.6, "methods_agree_on_the_sign": "yes"}, "zinc blende": {"r²SCAN+rVV10": 48.9, "r²SCAN": 48.6, "PBEsol": 44.0, "LDA": 44.2, "HSE06": 53.5, "methods_agree_on_the_sign": "yes"}}, "lowest_of_these": {"r²SCAN+rVV10": "wurtzite", "r²SCAN": "wurtzite", "PBEsol": "wurtzite", "LDA": "wurtzite", "HSE06": "wurtzite"}, "changes": {"from": "GaN with Sc on 25% of the cation sites, stress-free", "the wurtzite phase's own energy, in meV per formula unit": {"r²SCAN+rVV10": 0.4, "r²SCAN": 0.4, "PBEsol": 0.3, "LDA": 0.4, "HSE06": 0.4, "methods_agree_on_the_sign": "too close to tell"}, "the layered hexagonal (held flat) phase's energy over the wurtzite phase's, in meV per formula unit": {"r²SCAN+rVV10": -2.4, "r²SCAN": -2.3, "PBEsol": -2.2, "LDA": -2.2, "HSE06": -2.1, "methods_agree_on_the_sign": "yes"}, "the rock salt phase's energy over the wurtzite phase's, in meV per formula unit": {"r²SCAN+rVV10": 6.7, "r²SCAN": 6.6, "PBEsol": 6.6, "LDA": 7.2, "HSE06": 5.8, "methods_agree_on_the_sign": "yes"}, "the zinc blende phase's energy over the wurtzite phase's, in meV per formula unit": {"r²SCAN+rVV10": -3.0, "r²SCAN": -3.0, "PBEsol": -2.8, "LDA": -2.9, "HSE06": -3.1, "methods_agree_on_the_sign": "yes"}, "the wurtzite phase's gap, in eV": {"r²SCAN+rVV10": -0.01, "r²SCAN": -0.01, "PBEsol": -0.01, "LDA": 0.0, "HSE06": -0.01, "methods_agree_on_the_sign": "too close to tell"}, "the wurtzite phase's last filled and first empty levels, in eV": {"HSE06": [-0.02, -0.03]}}, "phases": {"wurtzite": {"search": "PET-MAD relaxed 51 starts, of which 51 kept this phase, and r²SCAN+rVV10 refined 2.", "r²SCAN+rVV10": {"a_A": 3.267, "c_A": 5.192, "c_over_a": 1.589, "mean_u": 0.3834, "least_and_most_buckling_of_a_column_A": [0.47, 0.65], "volume_per_cation_site_A3": 24.0, "by_element": {"Ga": {"coordination": 4.0, "bond_A": 1.955, "bader_charge_e": 1.65}, "Sc": {"coordination": 4.0, "bond_A": 2.074, "bader_charge_e": 1.9}, "N": {"coordination": 3.9, "bond_A": 1.978, "bader_charge_e": -1.71}}}, "r²SCAN": {"a_A": 3.274, "c_A": 5.206}, "PBEsol": {"a_A": 3.269, "c_A": 5.197}, "LDA": {"a_A": 3.239, "c_A": 5.149}, "gap_eV": {"r²SCAN+rVV10": 2.82, "r²SCAN": 2.82, "PBEsol": 2.37, "LDA": 2.59, "HSE06": 3.65}}, "layered hexagonal (held flat)": {"r²SCAN+rVV10": {"a_A": 3.416, "c_A": 4.564, "c_over_a": 1.336, "mean_u": 0.5, "least_and_most_buckling_of_a_column_A": [0.0, 0.0], "volume_per_cation_site_A3": 23.07, "by_element": {"Ga": {"coordination": 3.9, "bond_A": 1.985, "bader_charge_e": 1.68}, "Sc": {"coordination": 4.6, "bond_A": 2.12, "bader_charge_e": 1.9}, "N": {"coordination": 4.1, "bond_A": 2.016, "bader_charge_e": -1.74}}}, "r²SCAN": {"a_A": 3.419, "c_A": 4.59}, "PBEsol": {"a_A": 3.42, "c_A": 4.563}, "LDA": {"a_A": 3.39, "c_A": 4.516}, "gap_eV": {"r²SCAN+rVV10": 2.06, "r²SCAN": 2.04, "PBEsol": 1.61, "LDA": 1.84, "HSE06": 2.83}, "last_filled_and_first_empty_levels'_shifts_from_the_wurtzite_phase_eV": {"HSE06": [0.82, 0.0]}}, "rock salt": {"search": "PET-MAD relaxed 51 starts, of which 51 kept this phase, and r²SCAN+rVV10 refined 2.", "r²SCAN+rVV10": {"a_A": 4.29, "volume_per_cation_site_A3": 19.74, "by_element": {"Ga": {"coordination": 5.9, "bond_A": 2.126, "bader_charge_e": 1.72}, "Sc": {"coordination": 5.9, "bond_A": 2.189, "bader_charge_e": 1.93}, "N": {"coordination": 5.9, "bond_A": 2.14, "bader_charge_e": -1.77}}}, "r²SCAN": {"a_A": 4.299}, "PBEsol": {"a_A": 4.293}, "LDA": {"a_A": 4.255}, "gap_eV": {"r²SCAN+rVV10": 2.2, "r²SCAN": 2.17, "PBEsol": 1.63, "LDA": 1.69, "HSE06": 2.92}, "last_filled_and_first_empty_levels'_shifts_from_the_wurtzite_phase_eV": {"HSE06": [0.59, -0.14]}}, "zinc blende": {"search": "PET-MAD relaxed 51 starts, of which 51 kept this phase, and r²SCAN+rVV10 refined 2.", "r²SCAN+rVV10": {"a_A": 4.583, "volume_per_cation_site_A3": 24.07, "by_element": {"Ga": {"coordination": 4.0, "bond_A": 1.958, "bader_charge_e": 1.63}, "Sc": {"coordination": 4.0, "bond_A": 2.07, "bader_charge_e": 1.88}, "N": {"coordination": 3.9, "bond_A": 1.98, "bader_charge_e": -1.69}}}, "r²SCAN": {"a_A": 4.593}, "PBEsol": {"a_A": 4.586}, "LDA": {"a_A": 4.544}, "gap_eV": {"r²SCAN+rVV10": 2.83, "r²SCAN": 2.82, "PBEsol": 2.38, "LDA": 2.59, "HSE06": 3.65}, "last_filled_and_first_empty_levels'_shifts_from_the_wurtzite_phase_eV": {"HSE06": [-0.14, -0.13]}}}, "r²SCAN+rVV10_structure_of_the_wurtzite_phase": {"cell_A": [[9.802, 0.0, 0.0], [0.0, 11.318, 0.0], [0.0, 0.0, 10.385]], "fractional_positions": {"Ga": "0.9991 0.0018 0.9986; 0.1606 0.2492 0.0012; 0.0037 0.1682 0.2505; 0.1647 0.4173 0.2551; 0.9975 0.9996 0.5032; 0.1633 0.2534 0.5011; 0.0043 0.1671 0.7511; 0.1621 0.4146 0.7477; 0.1603 0.7544 0.9996; 0.0014 0.6629 0.2529; 0.1624 0.9154 0.2530; 0.9981 0.5006 0.5018; 0.1600 0.7474 0.5011; 0.0044 0.6700 0.7499; 0.1622 0.9170 0.7495; 0.3318 0.1704 0.2528; 0.4976 0.2553 0.5043; 0.3242 0.1703 0.7501; 0.4983 0.4174 0.7491; 0.3237 0.6662 0.2533; 0.5013 0.9206 0.2573; 0.3278 0.4989 0.5056; 0.3280 0.6687 0.7483; 0.6697 0.0007 0.0019; 0.8348 0.2453 0.0025; 0.6662 0.1672 0.2551; 0.8373 0.4144 0.2527; 0.6745 0.0014 0.5014; 0.8406 0.2502 0.4986; 0.8370 0.4125 0.7498; 0.6726 0.4984 0.0003; 0.8373 0.7492 0.0002; 0.6770 0.6611 0.2549; 0.6725 0.4932 0.5023; 0.8405 0.7512 0.5016; 0.8405 0.9164 0.7533", "Sc": "0.9935 0.4994 0.9978; 0.3281 0.0004 0.0031; 0.5028 0.2488 0.9935; 0.4988 0.4190 0.2510; 0.3265 0.0058 0.4908; 0.3262 0.5031 0.9908; 0.5044 0.7492 0.0077; 0.5004 0.7442 0.4832; 0.4991 0.9156 0.7426; 0.6741 0.1685 0.7406; 0.8365 0.9169 0.2446; 0.6727 0.6613 0.7427", "N": "0.0105 0.0071 0.1859; 0.1669 0.2530 0.1908; 0.0027 0.1644 0.4390; 0.1629 0.4171 0.4445; 0.0008 0.0026 0.6919; 0.1635 0.2519 0.6882; 0.9988 0.1654 0.9402; 0.1589 0.4074 0.9336; 0.0012 0.4977 0.1983; 0.1631 0.7516 0.1895; 0.9990 0.6641 0.4409; 0.1528 0.9096 0.4395; 0.9989 0.5033 0.6925; 0.1662 0.7521 0.6885; 0.0006 0.6739 0.9368; 0.1552 0.9150 0.9369; 0.3311 0.9997 0.2089; 0.5003 0.2438 0.1939; 0.3315 0.1828 0.4395; 0.4991 0.4211 0.4509; 0.3221 0.0061 0.6927; 0.4889 0.2525 0.6942; 0.3218 0.1712 0.9376; 0.5072 0.4244 0.9390; 0.3227 0.5046 0.1912; 0.5017 0.7480 0.2148; 0.3171 0.6599 0.4399; 0.5091 0.9242 0.4464; 0.3289 0.5004 0.6963; 0.4937 0.7410 0.6855; 0.3244 0.6785 0.9364; 0.5071 0.9203 0.9437; 0.6595 0.0045 0.1916; 0.8344 0.2483 0.1930; 0.6682 0.1704 0.4477; 0.8367 0.4134 0.4404; 0.6794 0.9943 0.6876; 0.8504 0.2538 0.6847; 0.6782 0.1601 0.9396; 0.8251 0.4060 0.9373; 0.6776 0.5001 0.1893; 0.8374 0.7410 0.1889; 0.6835 0.6575 0.4446; 0.8353 0.9167 0.4437; 0.6697 0.4849 0.6884; 0.8465 0.7553 0.6886; 0.6780 0.6621 0.9430; 0.8339 0.9157 0.9458"}}, "run_times": ["one phase's search with PET-MAD, and its r²SCAN+rVV10 relaxations in our DFT code (96 atoms): 132 s on 4 vCPUs (AMD EPYC).", "one phase's search with PET-MAD, and its r²SCAN+rVV10 relaxations in our DFT code, 5 runs (96 atoms): 69 to 197 s each on 8 vCPUs (AMD EPYC, Intel Xeon).", "one route's r²SCAN+rVV10 relaxations and elastic bands in our DFT code, with starts and steps from PET-MAD (96 atoms): 506 s on 8 vCPUs (AMD EPYC).", "r²SCAN+rVV10 single points in our DFT code, with a search for lower electronic states and Bader charges (96 atoms): 1,496 s on 8 vCPUs (Intel Xeon).", "the phases, bands and saddle relaxed again in r²SCAN, in our DFT code, with steps from PET-MAD (96 atoms): 1,043 s on 8 vCPUs (Intel Xeon).", "r²SCAN single points in our DFT code, with a search for lower electronic states (96 atoms): 855 s on 8 vCPUs (Intel Xeon).", "the phases, bands and saddle relaxed again in PBEsol, in our DFT code, with steps from PET-MAD (96 atoms): 440 s on 8 vCPUs (AMD EPYC).", "PBEsol single points in our DFT code, with a search for lower electronic states (96 atoms): 573 s on 8 vCPUs (Intel Xeon).", "the phases, bands and saddle relaxed again in LDA, in our DFT code, with steps from PET-MAD (96 atoms): 474 s on 8 vCPUs (AMD EPYC).", "LDA single points in our DFT code, with a search for lower electronic states (96 atoms): 167 s on 8 vCPUs (Intel Xeon).", "HSE06 single points in our DFT code, with a search for lower electronic states (96 atoms): 1,659 s on 16 vCPUs (Intel Xeon)."]}